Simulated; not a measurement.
{"formula": "NiCoPuO6", "space_group": "P-31c", "property": "Bader charges", "method": {"name": "r²SCAN+U (U = 2.4 eV on Ni, 2.3 eV on Co and 1 eV on Pu), with Bader's analysis of the density", "program": "our DFT code", "known_error": "In our tests on over 100 crystals, our DFT code's and VASP's mean charges of an element differed by 0.01 e in the median, and by about 0.3 e at most, in perchlorates, where our DFT code's match a calculation with all the electrons."}, "notes": ["A Bader charge is not an oxidation state: in a salt it's usually smaller, and in an alloy it also counts how the atoms share the space.", "Our own script averages the atoms' charges, and gives any maximum of the density on a bond between two like atoms of a non-metal or metalloid to those atoms.", "The values leave out spin–orbit coupling.", "The remaining notes are on the crystal's structure and ground state.", "In our tests on oxides, the gap in r²SCAN with a U missed measured ones by 0.5 eV on average, and was about as often too wide as too narrow.", "With spin–orbit coupling a gap in r²SCAN+U is usually too narrow, so it needn't be nearer the real one than the gap without.", "r²SCAN+U can choose the wrong magnetic order, or give one to a crystal that really has none."], "caution": "The crystal's structure or ground state is in some doubt; see the notes after the results.", "values": {"mean_charges_e": {"Ni": 1.44, "Co": 1.5, "Pu": 2.73, "O": -0.95}, "mean_basin_volumes_Å3": {"Ni": 8.9, "Co": 7.1, "Pu": 12.9, "O": 11.3}}, "structure": {"cell": {"a": 4.994, "c": 8.926}, "sites": [["Ni", "2b", 0, 0, 0], ["Co", "2c", "1/3", "2/3", 0.25], ["Pu", "2d", "2/3", "1/3", 0.25], ["O", "12i", 0.0155, 0.3503, 0.131]], "relaxed_in": "r²SCAN+U (U = 2.4 eV on Ni, 2.3 eV on Co and 1 eV on Pu)", "starting_structure": "a calculated one from the Alexandria database"}, "ground_state": {"method": "r²SCAN+U", "program": "our DFT code", "energy_above_hull_meV_per_atom": 168, "magnetic_order": "ferromagnetic"}, "notes_on_the_results": {"notes": ["The remaining notes are on the crystal's structure and ground state.", "The ground state's moments on plutonium are the spins alone, without the orbital moments that spin–orbit coupling brings. The real moments on plutonium, and their order, may be quite different, or they may vanish.", "The gap depends on the magnetic order: on the k-points of the final runs in r²SCAN+U, an order with opposed spins at +6.0 meV per Ni or Pu atom has a gap about 0.4 eV wider than the given order's."]}, "run_times": {"this_property": ["Our DFT code, r²SCAN+U single point with Bader charges (18 atoms, 320 k-points, spin-polarised): 34 s on 16 vCPUs (Intel Xeon)."]}}